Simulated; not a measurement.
{"film": "amorphous Ga₂O₃", "defect": "one added H", "method": "Plane-wave PAW DFT in VASP 6.6.1, with the potentials In_d, Ga_d_GW, Zn, O and H, at 450 eV, in a periodic amorphous cell of about 72 metal atoms, made self-consistent at the one k-point (¼, ¼, ¼). Each run begins with a rough one in PBEsol, which in a charged cell gives a BRMIX warning, as it starts from neutral atoms. Every run is a single point at a structure that r²SCAN relaxed in our DFT code, in a cell that a learned potential had quenched. A defect's structure is a minimum from a search about one site. It needn't be the lowest there, nor its charge the stable one. The cell has one defect for about 100 O, and a uniform background cancels any charge. Its O are matched to the perfect film's by the least movement, which also names any vacant site, and a distance from the defect is from the nearest of that site and its H. r²SCAN and LAK are meta-GGAs, and HSE06 is a screened hybrid. A quadrupole coupling, as NMR sees it, is C_Q = eQV_zz/h, where V_zz is the largest principal value in size of the electric field gradient at the nucleus, with the atoms at rest and no spin. η is that tensor's asymmetry, from 0 to 1, and near 1 the sign of C_Q means little. Q is 2.85783 for ²H, −25.58 for ¹⁷O, 772 for ¹¹⁵In, 107 for ⁷¹Ga and 122 for ⁶⁷Zn, in mb (Pyykkö, Mol. Phys. 116, 1328, 2018), the last good to 8%. The cores are frozen, so their polarisation is left out. The atoms described are any H, any hydroxyl's O, the nearest metal to any H on metal and, where electrons are trapped, the nearby metal or pair of metals whose spheres gain most s electrons in r²SCAN. Beside an H, those must also match the metals that hold the electrons in our DFT code. If that leaves no O or no metal, the most changed one is added, which is that within 4 Å whose 1s level the defect moves most, up or down. In, Ga and Zn count as bonded to O within 2.65, 2.35 and 2.5 Å, and to H within 2.45, 2.2 and 2.25, and H to O within 1.3.", "film's_making": "The film is modelled by 8 cubic, periodic and stoichiometric cells of 180 atoms, with no surface and no hydrogen of their own. A learned potential cooled each from a melt, at 10 K/ps from 1,900 to 700 K, at no pressure. r²SCAN relaxed the cells to zero pressure, though a cube keeps a shear stress of about 1 GPa, and aged them: it put a vacancy (neutral, and +2) or a proton at each O, or a hydride beside each metal atom, relaxed, undid that and relaxed again, and kept any form that was over 0.04 eV lower with no O–O or metal–metal bond. A wider search can still find lower ones. A sputtered or ALD film isn't made so, and its structure may differ.", "known_errors": "Against PySCF's r²SCAN with all electrons in 11 small molecules, the gradients at In, Ga and Zn were on average 10 to 12% too small with the usual potentials, and 2 to 4% with semicore ones, which free the next s and p shells. With either they were about 4% too small at O, and 3% too large at H. In four cells of amorphous InGaZnO₄, semicore potentials raised In's by 10%, Ga's by 9% and Zn's by 4%. No value here is corrected for that. In five defects' cells with the usual potentials, a cutoff of 600 eV or four k-points moved an element's in r²SCAN by under 1% on average. No larger cell was tried, and no second code has repeated a film.", "lab_check": "Against seven measured couplings of Zn, Ga and O in crystalline oxides and hydroxides, r²SCAN's median miss was 20%, which misses our bar of 15%, LAK's 20% and HSE06's 18%. r²SCAN's were 20 to 26% too small at three Ga, 43% at the one Zn, and up to 17% too large at three O. With semicore potentials, which we tried afterwards, its median miss was 18%. We found none at In or H, or in a film.", "series": "Quadrupole couplings: added H atoms in amorphous Ga₂O₃", "cell": {"name": "cell 8, site 156", "atoms_with_no_defect": "Ga72 O108", "side_Å": 12.96, "film's_density_g/cm³": 5.26}, "charge": "−1", "hydrogen_is": "H on metal", "atoms_within_4_Å_of_the_defect_or_described_below,_by_their_numbers_in_this_cell,_xyz_in_Å": "H 180: 0.00 0.00 0.00; Ga 21: -0.32 1.20 -1.05; Ga 14: -1.01 -1.06 1.10; O 91: -2.39 -0.02 0.33; O 159: 0.69 -1.50 1.82; O 116: 1.40 1.11 -1.76; O 103: -1.63 0.60 -2.25; O 139: -0.46 2.94 -0.50; O 164: 1.20 1.36 2.43; O 97: 0.25 -3.20 -0.35; O 156: -1.78 -0.47 2.72; Ga 70: 2.46 -0.41 -2.14; Ga 50: -2.97 -0.37 -1.37; O 78: 2.45 -1.94 -1.25; Ga 39: 1.56 -0.38 3.04; O 173: -2.04 -2.65 0.89; Ga 45: 1.31 -3.17 1.17; Ga 63: -1.01 3.48 1.18; O 110: -1.41 2.43 2.61; Ga 56: -3.31 0.54 1.99; O 90: 2.39 3.07 0.19; Ga 29: 2.95 2.30 -1.37", "about_this_form": ["This form came from a search for H on metal, which usually isn't the lowest at this charge: in r²SCAN a hydroxyl beside a metal–metal bond is often lower."], "nuclei": [{"nucleus": "²H of atom 180", "is": "an H on metal", "neighbours_(and_how_many_O_each_metal_has)": "Ga at 1.63 Å (3 O), Ga at 1.83 Å (4 O); nearest O at 2.41 and 2.46 Å", "C_Q_MHz": {"r²SCAN": 0.08, "LAK": 0.083, "HSE06": 0.082}, "η": {"r²SCAN": 0.2, "LAK": 0.2, "HSE06": 0.19}}, {"nucleus": "¹⁷O of atom 91", "is": "the most changed O within 4 Å", "neighbours_(and_how_many_O_each_metal_has)": "Ga at 1.83 Å (4 O), Ga at 1.89 Å (4 O), Ga at 1.98 Å (5 O)", "from_the_defect_Å": 2.41, "in_the_perfect_film": "Ga at 1.82 Å (4 O), Ga at 1.90 Å (4 O), Ga at 1.99 Å (5 O)", "moved_from_there_Å": 1.1, "in_the_perfect_film_in_r²SCAN": {"C_Q_MHz": 5.09, "η": 0.17}, "C_Q_MHz": {"r²SCAN": 4.91, "LAK": 4.61, "HSE06": 5.03}, "η": {"r²SCAN": 0.56, "LAK": 0.58, "HSE06": 0.57}}, {"nucleus": "⁷¹Ga of atom 21", "is": "the nearest metal to an H on metal", "neighbours": "O at 1.83, 1.86 and 1.87 Å; H at 1.63 Å; nearest metal Ga at 3.09 Å", "from_the_defect_Å": 1.63, "in_the_perfect_film": "O at 1.83, 1.85, 1.87, 1.99 and 2.22 Å; nearest metal Ga at 2.88 Å", "moved_from_there_Å": 0.32, "in_the_perfect_film_in_r²SCAN": {"C_Q_MHz": 21.6, "η": 0.62}, "C_Q_MHz": {"r²SCAN": 14.5, "LAK": 14.6, "HSE06": 14.8}, "η": {"r²SCAN": 0.42, "LAK": 0.42, "HSE06": 0.45}}], "other_atoms_within_4_Å": {"columns": "the atom (and its neighbours), its distance from the defect in Å, C_Q in MHz in the perfect film in r²SCAN, the same here in r²SCAN, LAK and HSE06, and η here in r²SCAN", "rows": ["Ga 14 (4 O and 1 H, was 4 O) 1.83 -16.4 -18.2 -18.3 -19.1 0.30", "O 159 (Ga3) 2.46 5.45 5.66 5.29 5.86 0.53", "O 116 (Ga4, was Ga3) 2.51 4.65 2.76 2.61 2.86 0.41", "O 103 (Ga3) 2.84 4.00 5.23 4.83 5.45 0.27", "O 139 (Ga3) 3.02 5.51 5.63 5.33 5.77 0.29", "O 164 (Ga3) 3.03 4.60 4.66 4.36 4.82 0.40", "O 97 (Ga3) 3.23 2.39 3.34 3.04 3.53 0.24", "O 156 (Ga3) 3.29 5.51 4.36 4.19 4.47 0.44", "Ga 70 (4 O) 3.29 -23.6 26.8 26.9 27.9 0.96", "Ga 50 (4 O) 3.29 18.8 12.8 12.8 13.4 0.96", "O 78 (Ga3) 3.36 4.93 -4.91 -4.67 -5.05 0.89", "Ga 39 (4 O) 3.44 -13.2 -13.4 -13.5 -14.1 0.32", "O 173 (Ga3) 3.46 4.89 5.61 5.23 5.82 0.07", "Ga 45 (4 O, was 5 O) 3.62 -26.2 -24.2 -24.4 -25.2 0.69", "Ga 63 (4 O) 3.81 14.8 13.5 13.5 13.9 0.61", "O 110 (Ga3) 3.83 4.68 4.50 4.25 4.67 0.54", "Ga 56 (5 O, was 4 O) 3.90 21.3 22.6 22.7 23.2 0.29", "O 90 (Ga3) 3.90 6.07 5.90 5.52 6.10 0.36", "Ga 29 (5 O) 3.98 -26.4 -22.9 -23.1 -23.8 0.76"]}, "run_times": ["r²SCAN ground state, with core levels and field gradients, in VASP, 2 runs (180 to 181 atoms): 595 to 736 s each on 16 vCPUs (AMD EPYC).", "LAK ground state, with core levels and field gradients, in VASP (181 atoms): 588 s on 16 vCPUs (Intel Xeon).", "HSE06 ground state, with core levels and field gradients, in VASP (181 atoms): 2,642 s on 16 vCPUs (AMD EPYC)."]}